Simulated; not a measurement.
{"formula": "ScVO4", "space_group": "I4_1/amd", "property": "point defect", "of": {"defect": "Zr on Sc's site"}, "method": {"name": "r²SCAN supercell at one k-point, searched from several starting structures in PBEsol, relaxed in VASP, given its energies by single points in our DFT code, corrected for its size, and set against HSE06's band edges, with VASP's changes of energy in a larger supercell of 192 atoms", "program": "VASP 6.6.1 for the supercells' structures, with our DFT code for their energies, our DFT code for the band edges and the permittivity, and pydefect 0.10.1 for the correction", "known_error": "Twenty donors' levels were 0.15 eV from measured ones on average, but the seven deeper than 0.1 eV were 0.4 off and the worst 1.4; formation energies were 0.5 eV off for Schottky and Frenkel pairs, nearly all in halides, and a like calculation of neutral oxygen vacancies was 0.8 eV off; those tests had no larger supercell. All those tests but the oxygen vacancies' had VASP's energies for the supercells, and not our DFT code's. The cells weren't relaxed again in our DFT code, which would usually change the energies only slightly. A capture's relaxation and emission peak are more sensitive to that."}, "notes": ["Charges from +1 to −1 were calculated, in a supercell of 72 atoms whose images lie 9.6 Å apart. There, at one mean-value k-point, away from Γ, VASP relaxed eight defect structures with PBEsol, and then, with r²SCAN, the best at each charge that the defect held. A relaxation stops, often at its first step in the second functional, once it is predicted to gain under 4 meV more in the first or 8 meV in the second, and that gain is counted. One that runs out of steps may have up to 50 meV left. The size correction (after Kumagai and Oba) uses a static permittivity of 13 to 28 by axis.", "Only the nearest neighbours are listed, so longer bonds may be left out. In such a compound of V, HSE06's gap may be too wide as well as too narrow, and the levels' depths err with it. The edges' error also passes into the formation energies of charged states, and of those with a shallow or localised carrier.", "The remaining notes are on the crystal's structure and ground state.", "In our tests on thirteen oxides of pentavalent V, the gap in r²SCAN was from 13% narrower than the measured one to 30% wider, and more often wider."], "caution": "Some of these results are doubtful; see the notes after them.", "structure": {"origin_choice": 2, "cell": {"a": 6.781, "c": 6.116}, "sites": [["Sc", "4a", 0, 0.75, 0.125], ["V", "4b", 0, 0.25, 0.375], ["O", "16h", 0, 0.0571, 0.197]], "relaxed_in": "r²SCAN", "starting_structure": "a measured one from the Crystallography Open Database"}, "values": {"host_band_gap_eV": 4.16, "stable_charges": [1, 0], "further_charges_may_be_stable": true, "transition_levels": [{"charges": "+1/0", "above_valence_band_eV": 3.63, "below_conduction_band_eV": 0.53, "kind": "electron localised at the defect"}], "formation_energy_with_fermi_level_at_valence_band_top_eV": {"+1": -3.1, "0": 0.53}, "formation_energy_with_fermi_level_in_mid_gap_eV": -1.02, "growth_for_these_energies": {"favours_the_defect": "most", "chemical_potentials_from_elements_at_0_K_eV": {"Zr": -7.33, "Sc": -7.05}, "in_equilibrium_with": ["solid V₉O₁₇", "solid V₆O₁₃ from the Materials Project", "solid ZrO₂ from the Materials Project"]}, "unpaired_electrons": {"+1": 0, "0": 1}, "capture_of_a_carrier": {"charge_before": 0, "captures": "hole", "zero_phonon_line_eV": 3.63, "relaxation_energy_eV": 0.91, "mean_phonon_energy_meV": 82, "huang_rhys_factor": 11.1, "classical_barrier_to_nonradiative_capture_eV": 2.03, "emission_peak_if_radiative_eV": 2.72, "emission_width_at_300_K_eV": 0.67}}, "ground_state": {"method": "r²SCAN", "program": "our DFT code", "energy_above_hull_meV_per_atom": 0, "magnetic_order": "none"}, "notes_on_the_results": {"notes": ["Aligned by the mean electrostatic potential, HSE06's valence-band top lies 0.65 eV below r²SCAN's, and its conduction-band bottom 0.53 eV above r²SCAN's, whose gap is 2.99 eV with the supercell's settings. Unless it is said below, a deep level stays put while those edges move, so its depth changes by that edge's shift.", "The formation energies and levels are from single points in our DFT code with r²SCAN, at the same k-point, on the structures that VASP relaxed: the perfect cell's and the defect's at a charge of +1, and also as the trapped electron distorts it. The elements' energies are our DFT code's too, as the chemical potentials are. The structures, the spins, the orbitals that decide which states count, the changes in the larger supercell and the relaxation that follows a capture are VASP's. So are r²SCAN's own gap and band edges above, and the energy by which the perfect crystal traps a carrier, which therefore compares only roughly with the energies here.", "With r²SCAN, VASP also relaxed the states that are stable or nearly so in a larger supercell, of 192 atoms whose images lie 13.6 Å apart, and corrected them likewise. That changed their energies by +0.01 eV at +1 and 0.00 eV at 0 with the electron trapped. The results include those changes, while the structures, the relaxation that follows a capture and any other state's energy are the first cell's. Counting from the valence-band top, the first cell alone gave (+1/0) at 3.64 eV.", "At the level (+1/0) the electron is localised on a single V (one with 4 O neighbours). Its energy is taken from the orbital that it fills, in the distorted cell with that orbital empty, since r²SCAN would spread it out, and moves with the conduction-band bottom from r²SCAN to HSE06. It isn't known whether the defect can turn negative, since no starting structure put a second electron into the first one's distortion.", "At a charge of +1, it has 8 O at 2.11 to 2.31 Å, where Sc had 8 O at 2.13 to 2.36 Å. At a charge of 0 the defect has the localised electron. 78% of its orbital is on one V. The V's 4 bonds to O, of 1.71 Å, lengthen by between 0.02 and 0.09 Å.", "At a charge of 0 the defect can capture a hole from the valence-band top, which frees 3.63 eV. The atoms then move, by 1.6 amu^½ Å in mass-weighted distance, and give 0.91 eV to phonons, so the emission peaks at 2.72 eV. Of that relaxation, 0.28 eV is the correction for the cell's size, mostly for the ions' polarisation beyond it. The motion and its forces are only those within the cell. By the forces that set off that motion, the phonons' mean energy is 82 meV, and so the Huang–Rhys factor is 11. That makes the band 0.64 eV wide at half its height in the cold, and 0.67 eV at 300 K. The two states' parabolas cross 2.0 eV up, which is the classical barrier to capture without light. Any error in HSE06's gap passes into these energies. Stiff modes rule the phonons' mean energy, so the Huang–Rhys factor is a lower bound. In our tests in GaN, this method's emission peaks were 0.15 to 0.9 eV too low.", "Where Zr has a partly filled d or f shell, its levels are less sure, since r²SCAN misplaces such a shell. At a charge of −1 the extra electrons spread widely from each of the search's usual starting structures that settled in PBEsol, whose conduction band lies too low. So four distorted starting structures were relaxed again at a k-point where that band lies 0.33 eV higher. None gave a settled structure with those electrons localised in the gap. A DX centre isn't ruled out.", "By this method an electron also traps itself in the perfect crystal, by 0.17 eV, so no more than the rest of its depth binds it to the defect.", "O₂ is taken as no richer than at 1000 K and 1 bar, and all else is at 0 K. With the Fermi level less than 3.10 eV above the valence-band top its energy is below zero, so it would form until it had pushed the Fermi level back."]}, "run_times": {"this_property": ["Our DFT code, r²SCAN single point, 4 runs: from 4 s (12 atoms, 4×4×4 k-mesh) to 50 s (72 atoms, 1 k-point) on 4 vCPUs (Intel Xeon), summing to 1.7 min.", "Our DFT code, HSE06 single point (12 atoms, 32 k-points): 7 s on 16 vCPUs (AMD EPYC).", "Our DFT code, r²SCAN single point with band energies, 2 runs (12 atoms, 5×5×5 k-mesh): 4 s (bands at 4 k-points) and 27 s (bands at 16 k-points) on 4 vCPUs (Intel Xeon).", "Our DFT code, r²SCAN DFPT Γ-point phonons, permittivity and Born charges with their ground state (12 atoms, 4×4×4 k-mesh, further k-points of its own for the field's response): 4 s on one H100 GPU.", "pydefect, finite-size charge corrections, 13 runs: 2 to 4 s each on 4 vCPUs, summing to 30 s.", "Its runs, timed or not, include those on the perfect crystal, and any on an element, but not those behind its hull of competing phases."]}}